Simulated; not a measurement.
{"property": "binding energies and charge levels of a defect pair", "host": "silicon", "formula": "Si", "space_group": "Fd-3m", "defect": "In on a site of Si next to an interstitial Fe", "symbol": "In_Si–Fe_i", "method": "The defects' values and the gaps are calculated by DFT, and not measured. The main ones are the hybrid HSE06's, with r²SCAN's beside them where those were obtained. The program is the DFT code, a plane-wave PAW code, at 420 eV, with one mean-value k-point in each supercell. In every functional the cell is held at r²SCAN's lattice, and the host's sites and the distances between them are r²SCAN's. At each charge r²SCAN relaxed many starts in the small cell (sites, bonds made or broken, spins and random moves), and the best of those in the main cell. HSE06 then relaxed the best few at the charges that might be stable, with further starts where a carrier might settle on one atom. In the main cell the lowest states' energies add r²SCAN's change from that k-point to a 2×2×2 mesh. Charged cells have Kumagai and Oba's correction (Phys. Rev. B 89, 195205), by our own code, with the static permittivity. Band edges are the perfect crystal's in the same functional, a hybrid's from a coarse mesh plus r²SCAN's change to a fine one, and they aren't shifted to the measured gap. As a check of the size, r²SCAN's lowest structures were relaxed again in the large cell. There is no spin–orbit coupling, dispersion term or vibrational energy. Each run's spin is collinear and fixed. Open shells with no net spin were tried only on dangling bonds in a covalent crystal, or where some moments had turned over by themselves. Holes on separate anions were mostly tried only with parallel spins, so their net spin is undecided.", "known_error": "Against 60 measured levels of pairs, most of them in Si and none a deep one in an oxide, this method's HSE06 missed by 0.09 eV on average and by at most 0.42, so close levels or spins may be in the wrong order, and 14 of the 60 came out metastable or at or beyond a band's edge. Against 18 measured binding energies HSE06 missed by 0.21 eV on average and by at most 0.74, nearly always binding too strongly. Other functionals' values weren't checked against measurements. Levels in wide-gap oxides and nitrides are probably less sure, since they move with the share of exact exchange. The large cell moved about 95% of r²SCAN's levels and bindings by 0.09 eV or less, though it tends to move a layered host's further. Searching 61 defects again, with three times the random moves, found a lower state in HSE06 for 5 of them, by 0.2 to 0.5 eV, and at 7 of 183 stable charges.", "definitions": "The two parts are nearest neighbours of their kinds of site, and an interstitial lies beside its partner or on an atom beside it. A binding energy is the separate parts' energy less the pair's, so it's positive where they attract. At a fixed charge the parts share it in the cheapest way that their counted states allow, which may leave a hole (h⁺) or an electron (e⁻) to the crystal. At a given Fermi level each has its own stable charge, and electrons come and go at that level. A neutral defect is the lowest of its neutral state and its charged ones with their carriers given to the crystal, at the band's edge or self-trapped. Each charge has the lowest sites, shape and spin that were found for it, so a level may join states on unlike sites. Levels are thermodynamic. Stable charges, structures and unlabelled values are HSE06's. A level at or just beyond an edge is of a localised state, and may lie inside the real gap, above all where HSE06's is too narrow. Another functional's values are for the same charges, from its own valence band, and may lie outside its own gap. They're left out where no such state was obtained in it, or its lowest isn't counted. A state isn't counted if a carrier has over 30% of its weight spread on the far half of the atoms, so shallow, hydrogen-like levels are missing, and such a donor or acceptor shows as charged across the gap. Nor is one in which the host breaks down at an extreme charge, by joining its anions with more holes than the parts bring or by further atoms leaving their sites, though most that have a milder charge's shape do count, as do most pairs with v_O at +2. Such states weren't searched in full. A state's energy is its cell's less the perfect cell's, with its electrons exchanged at the valence band's top and no reservoir for its atoms. Its nearest atoms are in Å from its middle. An atom's moment is the spin in its share of the cell, which can be a neighbour's dangling bond's. A small v is a vacancy.", "notes_with_values_in_HSE06_unless_they_name_another_method": [], "band_gap_eV": {"HSE06": 1.14, "r2SCAN": 0.77}, "binding_energies": {"at_fixed_charge": [{"reaction": "In_Si(0) + Fe_i(+1) → In_Si–Fe_i(+1)", "binding_eV": {"HSE06": 0.66}}, {"reaction": "In_Si(-1) + Fe_i(+1) → In_Si–Fe_i(0)", "binding_eV": {"HSE06": 0.63, "r2SCAN": 0.67, "r2SCAN_in_the_large_cell": 0.67}}], "by_fermi_level_in_HSE06": [{"fermi_level": "the valence band's top", "reaction": "In_Si(0) + Fe_i(+1) → In_Si–Fe_i(+1)", "binding_eV": {"HSE06": 0.66}}, {"fermi_level": "mid-gap", "reaction": "In_Si(-1) + Fe_i(+1) → In_Si–Fe_i(0)", "binding_eV": {"HSE06": 0.63}}, {"fermi_level": "the conduction band's bottom", "reaction": "In_Si(-1) + Fe_i(0) → In_Si–Fe_i(0) + e⁻", "binding_eV": {"HSE06": 0.22}}], "between_neutral_defects_in_HSE06": {"binding_eV": {"HSE06": 1.23}, "with_their_carriers_in_the_crystal": []}}, "stable_charges_in_HSE06": [1, 0], "charge_transition_levels": [{"transition": "(+1/0)", "above_valence_band_eV": {"HSE06": 0.16, "r2SCAN": -0.06, "r2SCAN_in_the_large_cell": -0.04}, "below_conduction_band_in_HSE06_eV": 0.98}], "parts_alone": {"In_Si": {"stable_charges_in_HSE06": [0, -1], "charge_transition_levels": [{"transition": "(0/-1)", "above_valence_band_eV": {"HSE06": 0.14}, "below_conduction_band_in_HSE06_eV": 1.01}]}, "Fe_i": {"stable_charges_in_HSE06": [1, 0], "charge_transition_levels": [{"transition": "(+1/0)", "above_valence_band_eV": {"HSE06": 0.73, "r2SCAN": 0.14, "r2SCAN_in_the_large_cell": 0.14}, "below_conduction_band_in_HSE06_eV": 0.41}]}}, "states": [{"method": "HSE06", "charge": 2, "stable_for_fermi_levels_eV": null, "net_spin_μB": 1, "structure": "One Fe lies between the sites, with 9 Si at 2.46 to 2.84 Å and 1 In at 2.59 Å. One In lies on a 4-fold site of Si, with 4 Si at 2.45 to 2.65 Å and 1 Fe at 2.59 Å. Those two atoms are 2.59 Å apart. Its largest moments, in μB, are 2.69 on Fe, -0.15 on Si, -0.15 on Si, -0.12 on In and -0.10 on Si.", "energy_eV": {"HSE06": -9441.874}, "of_which_Kumagai_Oba_correction_eV": 0.518}, {"method": "HSE06, with r²SCAN's change to the finer mesh in its energy", "charge": 1, "stable_for_fermi_levels_eV": [0.0, 0.16], "net_spin_μB": 4, "structure": "One In lies on a 4-fold site of Si, with 4 Si at 2.50 to 2.64 Å and 1 Fe at 2.77 Å. One Fe lies between the sites, with 9 Si at 2.41 to 2.84 Å and 1 In at 2.77 Å. Those two atoms are 2.77 Å apart. Its largest moments, in μB, are 3.13 on Fe, 0.13 on Si and 0.13 on Si.", "energy_eV": {"HSE06": -9442.368}, "of_which_Kumagai_Oba_correction_eV": 0.195, "nearest_atoms": ["In -0.02 1.38 0.02", "Fe 0.02 -1.38 -0.02", "Si -1.52 -0.22 -1.46", "Si 1.46 -0.21 1.52", "Si 1.41 -2.91 -1.40", "Si 1.47 2.74 -1.47", "Si -1.50 2.73 1.51", "Si -1.42 -2.85 1.42", "Si -0.01 -1.51 -2.75", "Si 2.75 -1.51 0.01", "Si -0.01 -4.21 0.01", "Si -2.82 -1.51 0.02", "Si -0.02 -1.51 2.82"], "next_state_found": {"method": "HSE06, with r²SCAN's change to the finer mesh in its energy", "higher_by_eV": {"HSE06": 0.02}, "net_spin_μB": 4, "structure": "One In lies on a 4-fold site of Si, with 4 Si at 2.45 to 2.63 Å and 1 Fe at 2.57 Å. One Fe lies between the sites, with 9 Si at 2.46 to 2.89 Å and 1 In at 2.57 Å. Those two atoms are 2.57 Å apart. Its largest moments, in μB, are 3.19 on Fe."}}, {"method": "HSE06, with r²SCAN's change to the finer mesh in its energy", "charge": 0, "stable_for_fermi_levels_eV": [0.16, 1.14], "net_spin_μB": 3, "structure": "One Fe lies between the sites, with 9 Si at 2.42 to 2.81 Å and 1 In at 2.74 Å. One In lies on a 4-fold site of Si, with 4 Si at 2.51 to 2.61 Å and 1 Fe at 2.74 Å. Those two atoms are 2.74 Å apart. Its largest moments, in μB, are 2.74 on Fe.", "energy_eV": {"HSE06": -9442.205}, "of_which_Kumagai_Oba_correction_eV": 0, "nearest_atoms": ["Fe 1.37 0.00 0.00", "In -1.37 0.00 0.00", "Si 2.81 1.38 -1.38", "Si 2.81 -1.38 1.38", "Si 0.14 1.50 1.50", "Si 0.14 -1.50 -1.50", "Si -2.77 1.47 -1.47", "Si -2.78 -1.47 1.47", "Si 1.44 -0.02 -2.78", "Si 1.44 2.78 0.02", "Si 1.44 -2.78 -0.02", "Si 1.44 0.02 2.78", "Si 4.18 0.00 0.00"], "next_state_found": {"method": "HSE06", "higher_by_eV": {"HSE06": 0.92}, "net_spin_μB": 5, "structure": "One Fe lies between the sites, with 9 Si at 2.41 to 2.85 Å and 1 In at 2.76 Å. One In lies on a 4-fold site of Si, with 4 Si at 2.50 to 2.64 Å and 1 Fe at 2.76 Å. Those two atoms are 2.76 Å apart. Its largest moments, in μB, are 3.23 on Fe, 0.14 on Si and 0.13 on Si."}}, {"method": "HSE06, with r²SCAN's change to the finer mesh in its energy", "charge": -1, "stable_for_fermi_levels_eV": null, "net_spin_μB": 2, "structure": "One In lies on a 4-fold site of Si, with 4 Si at 2.50 to 2.55 Å and 1 Fe at 2.88 Å. One Fe lies between the sites, with 9 Si at 2.35 to 2.77 Å and 1 In at 2.88 Å. Those two atoms are 2.88 Å apart. Its largest moments, in μB, are 2.30 on Fe.", "energy_eV": {"HSE06": -9440.87}, "of_which_Kumagai_Oba_correction_eV": 0.008}], "search": {"charges_tried": [-2, -1, 0, 1, 2, 3, 4], "r2SCAN_relaxations_in_the_small_cell": 391, "r2SCAN_relaxations_in_the_main_cell": 31, "HSE06_relaxations": 10}, "host_crystal": {"lattice": "relaxed in r²SCAN", "primitive_cell_Å": ["0.0000 2.7221 -2.7221", "-2.7221 -2.7221 0.0000", "0.0000 2.7221 2.7221"], "atoms_Å": ["Si -2.0415 0.6805 -2.0416", "Si -0.6805 2.0416 2.0416"], "static_permittivity_in_r2SCAN_xx_yy_zz": [11.7, 11.7, 11.7], "supercells": {"small": {"atoms": 64, "nearest_image_Å": 10.9}, "main": {"atoms": 216, "nearest_image_Å": 16.3, "matrix": [[-3, -6, -3], [-3, 0, 3], [-3, 0, -3]], "k_point": [0.23, -0.23, -0.25]}, "large": {"atoms": 512, "nearest_image_Å": 21.8}}}, "run_times": ["search of many r²SCAN relaxations, four at a time, in the small cell, 11 runs (64 to 65 atoms): 639 to 2,672 s each on 16 vCPUs (AMD EPYC).", "r²SCAN relaxation, in the main cell, 32 runs: 70 to 787 s each on 8 vCPUs (AMD EPYC).", "HSE06 band edges, in the primitive cell (2 atoms): 7 s on 32 vCPUs (AMD EPYC).", "r²SCAN band edges, in the primitive cell, 2 runs (2 atoms): 6 to 14 s each on 32 vCPUs (AMD EPYC).", "HSE06 relaxation, in the main cell, 11 runs: 7 to 56 s each on one H100.", "r²SCAN single point, in the main cell on 2×2×2 k-points, 16 runs: 87 to 558 s each on 16 vCPUs (AMD EPYC).", "r²SCAN single point, in the main cell, 7 runs: 136 to 206 s each on 8 vCPUs (AMD EPYC).", "r²SCAN relaxation, in the large cell: 113 s on 32 vCPUs (AMD EPYC).", "r²SCAN relaxation, in the large cell, 2 runs: 16 to 18 s each on one H100."]}